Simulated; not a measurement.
{"property": "adsorption energy", "adsorbate": "SF4", "adsorbate_name": "sulfur tetrafluoride", "adsorbate_formula": "F4S", "surface": "TiN(111), with a full layer of NH in the places of the next N", "series": ["Adsorption of fluorinating gases on TiN(111), with a full layer of NH in the places of the next N, changing the gas", "Adsorption of compounds of S on TiN(111), with a full layer of NH in the places of the next N, changing the ligands", "Adsorption of the compounds MF4 on TiN(111), with a full layer of NH in the places of the next N, changing the central atom M"], "definition": "The energy of the slab with one adsorbate, less those of the relaxed clean slab and the free adsorbate, so that a negative one means binding. It has no zero-point, thermal or spin–orbit term.", "method": "Plane-wave PAW DFT, with a dipole correction and Gaussian smearing of 0.2 eV, extrapolated to none. r²SCAN+rVV10 relaxed the slabs at a cutoff of 570 eV with a shifted 2×2 mesh, and their energies are single points with a shifted 3×3 mesh. rev-vdW-DF2 and vdW-DF2 each relaxed the lowest structure and its references again, with no search of its own (so a looser form may be lower in it) and with the slab scaled to its own lattice, at 510 eV (570 for vdW-DF2). The free adsorbate is in a box, at Γ with 0.01 eV of smearing. The DFT code's cutoffs are the middle of a smooth edge, and its single points have its search for lower electronic states. The slab's runs have no spin.", "slab": "The slab was cut from the bulk crystal, with 7 atomic layers, of which 4 are Ti. The lowest 3 are held at the bulk's places. A held layer of O covers its back. Its cell has 48 Ti, 48 N, 12 H and 12 O, and one adsorbate on one side, which is 1.08 per nm².", "search": "The learned potential PET-MAD with D3 and another learned potential proposed poses from 208 starts and 48 further moves. DFT took a few steps in 10 trials, and went on to relax 4. The search was for the whole molecule, and didn't look for its reactions, whose products may lie much lower. Starts were put in contact, so a barrier may lie between the gas and a structure here.", "known_errors": "This sort of face wasn't checked against measurements. On others r²SCAN+rVV10 mostly bound small adsorbates too strongly, with mean errors of 23% for atoms, radicals and CO on bare metals, 31% for other molecules there and 41% on bare conducting compounds. Against the RPA on its own structures, on Cu, Ru, Mo and TiN, r²SCAN+rVV10 bound molecules more strongly by 0.42 eV on average (44%, in 38 cases), and atoms and radicals by 0.45 eV (12%, in 17). rev-vdW-DF2 did so by 21% and 13%. In 70 random cases, two searches that were at least as thorough as this one differed by over 0.05 eV in five (by up to 1.2 eV, or about 50%), and in a sixth only one of them found a minimum with the molecule whole. So a lower structure is missed in a few per cent or more. In 25 cases, 1.3 to 2 times the area moved the energy by 0.02 eV on average (1%), and 0.19 at most. On ten metallic faces two more held layers moved CO's and O's energies by 0.06 eV on average (2%), and by 0.13 at most.", "notes": ["The full, ordered layer is an idealised ending."], "adsorption_energy_eV": {"r²SCAN+rVV10": -0.41, "rev-vdW-DF2": -0.38, "vdW-DF2": -0.52}, "agreement": "The 3 functionals agree on the sign. They span 0.14 eV, or 34% of r²SCAN+rVV10's value.", "in_r²SCAN+rVV10": {"geometry": {"about": "A bond here is a distance within 0.4 Å of the sum of two covalent radii, or 0.3 Å with H.", "binding": "No atom of it is within bonding distance of the surface. It accepts 3 hydrogen bonds.", "hydrogen_bonds_ang": [{"surface N–H···F": 2.17}, {"surface N–H···F": 2.18}, {"surface N–H···S": 2.64}], "height_of_its_lowest_S_over_the_outermost_N_ang": 2.93, "its_most_changed_bonds_free_and_adsorbed_ang": {"S–F": [[1.562, 1.595], [1.662, 1.691], [1.663, 1.691], [1.562, 1.583]]}, "largest_move_in_the_slab_but_for_H_ang": {"Ti": 0.06}, "shortest_distance_to_its_periodic_images_ang": 7.54}, "parts_of_the_energy_eV": {"straining_the_slab": 0.04, "straining_the_adsorbate": 0.09, "joining_the_two_in_those_shapes": -0.54}, "rVV10's_term_within_the_whole_eV": -0.22, "bader_charges_e": {"net_on_the_adsorbate's_atoms": -0.22, "at_its_closest_bonds_before_and_after": {"adsorbate F (which had bonds to 1 S)": [-0.66, -0.66], "surface H (which had bonds to 1 N)": [0.35, 0.39], "adsorbate S (which had bonds to 4 F)": [2.69, 2.46]}}, "dipole_of_the_free_adsorbate_debye": 0.59, "work_function_clean_and_covered_eV": [2.49, 3.47], "d_band_centre_of_the_clean_site_from_the_fermi_level_eV": {"Ti": 1.08}, "vibrations": {"about": "Harmonic and unscaled. The slab is fixed. Modes against the surface are rough, and those under 100 cm⁻¹ aren't listed.", "free_per_cm": [860, 828, 718, 537, 518, 509, 451, 339, 217], "adsorbed_per_cm": [741, 656, 638, 502, 488, 481, 403, 316, 231], "change_of_zero_point_energy_on_adsorption_eV": -0.02}, "other_relaxed_structures": [{"binding": "No atom of it is within bonding distance of the surface. It accepts 1 hydrogen bond.", "energy_from_the_same_zero_eV": -0.4}], "structure": {"about": "In Å, from the slab's nearest atom, with z along the outward normal.", "cell_ang": [[10.347, 0.0, 0.0], [-5.174, 8.961, 0.0], [0.0, 0.0, 31.0]], "adsorbate": ["S 1.00 -1.62 1.93", "F 0.92 -1.77 3.51", "F 1.84 -0.27 1.95", "F -0.40 -0.68 2.02", "F 2.47 -2.46 2.00"], "nearest_atoms_of_the_slab": ["H 0.00 0.00 0.00", "H 2.90 -1.69 0.00", "H 0.09 -3.21 0.02", "H 2.72 1.34 0.01", "H 2.74 -4.57 0.02", "H -2.42 -1.59 0.02", "N 0.15 -0.11 -1.00", "N 2.75 -1.61 -1.00", "N 0.15 -3.11 -0.99", "H -2.44 1.35 0.02", "N 2.74 1.38 -1.00", "H 5.30 -3.12 0.02", "N 2.74 -4.60 -1.00", "N -2.44 -1.61 -1.00"]}}, "as_the_other_functionals_relaxed_it": {"rev-vdW-DF2": {"lattice_longer_by_percent": 0.1, "binding": "No atom of it is within bonding distance of the surface. It accepts 1 hydrogen bond.", "distance_from_its_F_to_H_ang": 2.21}, "vdW-DF2": {"lattice_longer_by_percent": 2.5, "binding": "No atom of it is within bonding distance of the surface, and it has no ordinary hydrogen bond.", "distance_from_its_F_to_H_ang": 2.24}}, "orbital_levels_from_the_vacuum_eV": {"about": "An empty level within 1.2 eV of the vacuum is left out.", "r²SCAN+rVV10": {"free_adsorbate": {"highest_filled": -8.72, "lowest_empty": -3.04}}}, "runs_below": "They are those on the slab with its adsorbate, and any that ran out of memory. The references' had like inputs, and are left out with their warnings. The first steps were stopped after six on purpose, which the DFT code can call a failure.", "run_times": ["relaxations with a learned potential, and not DFT (125 atoms): 25 s on one shared H100.", "search for poses with the learned potential PET-MAD-S 1.6.0 and D3 (125 atoms): 938 s on 16 vCPUs (Intel Xeon).", "r²SCAN+rVV10 first steps from several poses in the DFT code, 3 runs (125 atoms): 416 to 1,232 s each on 8 vCPUs (AMD EPYC, Intel Xeon).", "r²SCAN+rVV10 relaxation, 4 runs (125 atoms): 127 to 570 s each on 8 vCPUs (AMD EPYC, Intel Xeon).", "r²SCAN+rVV10 forces at displaced structures, for vibrations, in the DFT code (125 atoms): 4,390 s on 8 vCPUs (Intel Xeon).", "run in the DFT code that needed more memory, 2 runs: 398 to 809 s each on 8 vCPUs (AMD EPYC).", "r²SCAN+rVV10 single point (125 atoms): 862 s on 16 vCPUs (Intel Xeon).", "r²SCAN+rVV10 single point, 2 runs (125 atoms): 453 to 980 s each on 8 vCPUs (AMD EPYC, Intel Xeon).", "rev-vdW-DF2 relaxation (125 atoms): 259 s on 8 vCPUs (Intel Xeon).", "rev-vdW-DF2 single point (125 atoms): 181 s on 8 vCPUs (Intel Xeon).", "vdW-DF2 relaxation (125 atoms): 386 s on 8 vCPUs (AMD EPYC).", "vdW-DF2 single point (125 atoms): 82 s on 16 vCPUs (AMD EPYC)."]}